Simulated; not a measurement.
{"formula": "KBaPaO4", "space_group": "I4mm", "property": "refractive index and optical absorption", "method": {"name": "r²SCAN with spin–orbit coupling, by independent particles, with the shift that would give HSE06's gap without the coupling, and without excitons, local fields or phonons", "program": "dft", "known_error": "In our tests it missed 15 measured gaps of compounds of Tl, Pb or Bi by 0.4 eV on average, mostly too low, and eight refractive indices were 4% too high."}, "notes": ["Each transition is smeared by 0.1 eV, which limits how well an onset is placed.", "r²SCAN misplaces the f levels of Pa, so the transitions from or to them are unreliable.", "The remaining notes are on the crystal's structure and ground state.", "Few compounds of Pa have been made, so a missing competing phase is likelier than usual.", "Where empty 5f levels set the gap, that in r²SCAN can be far narrower than a hybrid functional's, and we haven't tested it against measurement.", "With spin–orbit coupling a gap in r²SCAN is usually too narrow, so it needn't be nearer the real one than the gap without."], "values": {"refractive_index_at_long_wavelengths": 1.84, "electronic_permittivity": 3.37, "refractive_index_at_589_nm": 1.86, "refractive_index_at_589_nm_by_polarisation": {"across c": 1.84, "along c": 1.91}, "birefringence_at_long_wavelengths": 0.066, "birefringence_at_589_nm": 0.068, "abbe_number": 42, "onset_of_direct_absorption_at_1_per_μm_eV": 5.23, "onset_above_band_gap_eV": 0.53, "onset_of_direct_absorption_at_10_per_μm_eV": 6.11, "direct_absorption_at_589_nm_per_μm": 0, "efficiency_of_an_ideal_solar_cell_0.5_μm_thick_by_direct_absorption_percent": 0.0}, "structure": {"cell": {"a": 4.423, "c": 13.404}, "sites": [["K", "2a", 0, 0, 0], ["Ba", "2a", 0, 0, 0.3013], ["Pa", "2a", 0, 0, 0.6463], ["O", "2a", 0, 0, 0.491], ["O", "2a", 0, 0, 0.8036], ["O", "4b", 0, 0.5, 0.1578]], "relaxed_in": "r²SCAN", "starting_structure": "a calculated one from the Alexandria database"}, "ground_state": {"method": "r²SCAN", "program": "dft", "energy_above_hull_meV_per_atom": 0, "magnetic_order": "none"}, "notes_on_the_results": {"notes": ["Every transition is moved up by 1.56 eV, which without the coupling would make the least direct gap 5.27 eV, as in HSE06. The coupling narrows r²SCAN's least direct gap by 0.38 eV, to 3.33 eV, which the shift makes 4.88 eV. It narrows r²SCAN's band gap by 0.48 eV, and the same change turns the 5.19 eV in HSE06 into 4.71 eV.", "Direct absorption that is under 1 per μm, but can still matter in a thick piece, begins at the least direct gap of 4.88 eV.", "Some polarisation reaches 1 per μm at 5.20 eV, and at 5.32 eV all of them do, a spread of 0.12 eV. By axis, it is first reached at 5.20 eV across c and 5.32 eV along c.", "Up to 12 eV, the mean ε₂, smoothed by 0.1 eV, has a peak of 5.2 at 9.1 eV.", "Without the coupling, by the same functional and shift, absorption would reach 1 per μm at 5.78 eV, which is 0.59 eV above its band gap of 5.19 eV; the index at 589 nm would be 1.87; the Abbe number would be 42.1; a film's efficiency would be 0.0%."]}, "run_times": {"this_property": ["HSE06 single point with band energies (7 atoms, 75 k-points, bands at 5 k-points): 44 s on 16 vCPUs (Intel Xeon).", "r²SCAN+SOC single point with band energies (7 atoms, 75 k-points, with a search for the band edges over many further k-points): 9 s on 16 vCPUs (Intel Xeon).", "r²SCAN+SOC single point with independent-particle optics (7 atoms, 147 k-points, 18,375-point k-mesh for the optics, 88 empty bands): 22 min on 32 vCPUs (Intel Xeon).", "r²SCAN single point with independent-particle optics (7 atoms, 147 k-points, 18,375-point k-mesh for the optics, 72 bands): 70 s on 16 vCPUs (AMD EPYC).", "r²SCAN single point with independent-particle optics (7 atoms, 147 k-points, 72 bands, k·p interpolation between the k-points): 22 s on 4 vCPUs (Intel Xeon).", "Together these used 13 vCPU-hours."]}}